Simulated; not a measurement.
{"formula": "Sr3P4O13", "space_group": "P-1", "property": "large polarons", "method": {"name": "r²SCAN, by Fröhlich's model and Feynman's solution of it, from the band masses, the Born charges and the vibrations at Γ", "program": "dft", "known_error": "In our tests on six simple semiconductors and halides, the electrons' coupling lay within 20% of the value that follows from measurements in five (listed by Devreese, arXiv:cond-mat/0004497) and was half of it in CuCl (whose measured phonon we took from memory), and holes, edges of d or f bands and compounds of Pb, Bi or Po weren't tested."}, "notes": ["Masses are in electron masses, at the polar phonons' energy from each band edge, and α is the Fröhlich coupling. The model leaves out short-range forces, which can trap a carrier whatever its α.", "The remaining notes are on the crystal's structure and ground state.", "The gap in r²SCAN is typically 20 to 30% too narrow, by our tests."], "caution": "Some of these results are doubtful; see the notes after them.", "values": {"electron_frohlich_coupling": 3.82, "electron_polaron_binding_meV": 170, "electron_polaron_mass_m_e": 1.2, "hole_frohlich_coupling": 17.2, "hole_polaron_binding_meV": null, "hole_polaron_mass_m_e": null, "mean_longitudinal_polar_phonon_meV": 42}, "structure": {"cell": {"a": 7.285, "b": 7.732, "c": 10.184, "alpha": 102.32, "beta": 103.46, "gamma": 94.49}, "sites": [["Sr", "2i", 0.2074, 0.2173, 0.1374], ["Sr", "2i", 0.2528, 0.0223, 0.7591], ["Sr", "2i", 0.2852, 0.7703, 0.376], ["P", "2i", 0.1365, 0.4612, 0.86], ["P", "2i", 0.1698, 0.1914, 0.4884], ["P", "2i", 0.3249, 0.8111, 0.0241], ["P", "2i", 0.361, 0.538, 0.6545], ["O", "2i", 0.0273, 0.1799, 0.5737], ["O", "2i", 0.0442, 0.4864, 0.2141], ["O", "2i", 0.095, 0.129, 0.3325], ["O", "2i", 0.1248, 0.2821, 0.8936], ["O", "2i", 0.1635, 0.9003, 0.9521], ["O", "2i", 0.2349, 0.6027, 1.002], ["O", "2i", 0.2395, 0.4049, 0.5157], ["O", "2i", 0.2935, 0.4669, 0.7743], ["O", "2i", 0.3163, 0.7202, 0.6418], ["O", "2i", 0.3464, 0.1065, 0.5433], ["O", "2i", 0.3772, 0.8851, 0.181], ["O", "2i", 0.4332, 0.4865, 0.3181], ["O", "2i", 0.4948, 0.808, 0.9633]], "relaxed_in": "r²SCAN", "starting_structure": "a measured one from the Crystallography Open Database"}, "ground_state": {"method": "r²SCAN", "program": "dft", "energy_above_hull_meV_per_atom": 0, "magnetic_order": "none"}, "notes_on_the_results": {"notes": ["ε∞ is 2.62 and ε₀ is 9.53, and 1/ε∞ − 1/ε₀, as a mean over directions, is 0.272. The longitudinal polar modes that screen most lie between 14 and 151 meV. One mean stands for them only roughly.", "Electrons, at Γ: the conductivity mass is 0.49, and α uses ⟨√m⟩² = 0.49. Summed over the polar modes, α is 3.82, and with a mean phonon of 42 meV the length √(ħ/2mω) is 13.6 Å. The polaron is bound by 170 meV, and its mass is 1.2.", "Holes, at Γ: the conductivity mass is 4.1, and α uses ⟨√m⟩² = 11. Summed over the polar modes, α is 17.16, and with a mean phonon of 44 meV the length √(ħ/2mω) is 2.8 Å. The polaron is bound by 1510 meV, and its mass is 17000. With the band's anisotropy, the coupling is taken to add to the polaron's mass as α = 21.89 would in a round band. By direction and band, the masses run from about 2.1 to 230 or more, so one mass stands for them only roughly. The polaron's binding and mass count as no value, since so strongly coupled a carrier may well trap itself and hop, which a large polaron's model doesn't describe."]}, "run_times": {"this_property": ["r²SCAN DFPT Γ-point phonons, permittivity and Born charges with their ground state (40 atoms, 24 k-points, further k-points of its own for the field's response): 2.7 min on 16 vCPUs (AMD EPYC).", "r²SCAN single point with band energies (40 atoms, 24 k-points, bands at 189 k-points): 40 s on 16 vCPUs (AMD EPYC).", "Together these used 54 vCPU-minutes."]}}